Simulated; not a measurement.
{"formula": "TlPuSe2", "space_group": "R-3m", "property": "relaxed structure and formation energy", "method": {"name": "r²SCAN+rVV10", "program": "dft", "known_error": "On compounds of Pa to Cm in our tests, with or without rVV10, it missed over 50 measured formation enthalpies by 0.07 to 0.08 eV per atom and 147 volumes by 2.2% on average."}, "notes": ["A learned potential took the relaxation's first steps, and DFT finished it. No distortion of lower symmetry was looked for, except any that an order of spins or orbitals brings, so the crystal may be unstable against one.", "The values with spin–orbit coupling rest on a further run, with no atom moved and the spins started along c. All the others leave it out. With Pa to Cm we haven't tested the coupling's effect on the formation energy against measurement, and it can differ much between functionals and between programs.", "The hull is built from a list of measured and predicted phases of these elements, in the same method. Most of those were relaxed by a learned potential and then loosely by DFT, which in a few left the potential's cell as it was.", "In our tests the cohesive energies of Th to Cm missed by up to 1 eV per atom.", "Without spin–orbit coupling, which lowers free atoms of Tl, Pb, Bi and Po, the cohesive energy is too high.", "The density takes Pu's mass number as 244.", "Our list of phases has no other structure of this formula, so none was compared.", "A partly filled 5f shell has several states in r²SCAN, and a calculation can end in one that is up to 0.1 eV per atom above the lowest, with another gap and another ranking of the magnetic orders.", "The moments on plutonium are the spins alone, without the orbital moment, which opposes the spin and is usually as large or larger. The real moments on plutonium, and their order, may be quite different, or they may vanish. With five 5f electrons plutonium's real moment is about 1 μB at most, and with six it is zero, so a larger spin here doesn't mean a larger real moment.", "Plutonium has no stable isotope, so this crystal is radioactive.", "r²SCAN+rVV10 can choose the wrong magnetic order, or give one to a crystal that really has none."], "caution": "Some of these results are doubtful; see the notes after them.", "structure": {"cell": {"a": 4.265, "c": 22.781}, "sites": [["Tl", "3a", 0, 0, 0], ["Pu", "3b", 0, 0, 0.5], ["Se", "6c", 0, 0, 0.2362]], "relaxed_in": "r²SCAN+rVV10", "before_relaxation": {"source": "a calculated one from the Alexandria database", "space_group": "R-3m", "cell": {"a": 4.242, "c": 23.088}, "sites": [["Tl", "3a", 0, 0, 0], ["Pu", "3b", 0, 0, 0.5], ["Se", "6c", 0, 0, 0.2342]]}}, "values": {"formation_energy_eV_per_atom": -1.396, "energy_above_hull_meV_per_atom": 0, "cohesive_energy_eV_per_atom": 4.26, "band_gap_eV": 0.32, "gap_is_direct": false, "least_direct_gap_eV": 0.79, "density_g_per_cm3": 8.42, "volume_Å3_per_atom": 29.9, "magnetic_order": "antiferromagnetic", "kind_of_order_is_decided_in_this_method": true, "net_moment_μB_per_formula_unit": 0.0, "formation_energy_with_spin_orbit_eV_per_atom": -1.34, "band_gap_with_spin_orbit_eV": 0.35, "dimensions_of_bonding": 3, "is_polar": false, "nearest_neighbours_Å": {"Pu–Se": 2.93, "Tl–Se": 3.31}, "neighbours": {"Tl": "6 Se at 3.31 Å [TlSe₆ octahedron, angles 80 to 100°]", "Pu": "6 Se at 2.93 Å [PuSe₆ octahedron, angles 86 to 94°]", "Se": "3 Pu at 2.93 Å and 3 Tl at 3.31 Å"}, "lowest_mixture_of_other_formulas": [{"formula": "Tl3PuSe3", "space_group": "P2_1/m", "share_of_atoms": 0.583, "formation_energy_eV_per_atom": -0.97, "structure_is_from": "Alexandria"}, {"formula": "Pu2Se3", "space_group": "Pnma", "share_of_atoms": 0.417, "formation_energy_eV_per_atom": -1.929, "structure_is_from": "the Materials Project"}], "energy_above_that_mixture_meV_per_atom": -26}, "notes_on_the_results": {"notes": ["Through its 6 Se, Tl shares edges with 6 Tl and 6 Pu, and corners with 6 Pu. Through its 6 Se, Pu shares edges with 6 Tl and 6 Pu, and corners with 6 Tl.", "The formation energy is relative to hcp Tl, distorted δ-Pu (not its usual form, antiferromagnetic in r²SCAN+rVV10, unlike the real metal) and trigonal Se.", "The relaxed crystal is itself among the listed phases, one from Alexandria.", "A distortion to a lower symmetry strains the crystal by up to 0.9%, which is averaged out in the structure that is given.", "Its gap is called direct or indirect in the zone of the magnetic cell, which is twice as large as the crystal's primitive cell and folds its bands. r²SCAN puts the filled 5f levels of plutonium too high and the empty ones too low, so the real gap may be much wider than r²SCAN's.", "Spin–orbit coupling changes the gap by at most a third, and on average narrows the direct gaps by under a third of the least one, so the bands are taken not to be inverted by it."]}, "run_times": {"relaxation_and_ground_state": ["The learned potential PET-OMat, first guess at the structure, which DFT may not use (4 atoms): 8 s on 4 vCPUs (AMD EPYC).", "r²SCAN+rVV10 single point, 10 runs (spin-polarised): from 20 s (4 atoms, 108 k-points, light settings) to 68 s (4 atoms, 392 k-points, light settings) on 4 vCPUs (Intel Xeon), summing to 7.2 min.", "r²SCAN+rVV10 single point, 10 runs (spin-polarised): from 13 s (8 atoms, 150 k-points, light settings) to 79 s (16 atoms, 64 k-points, light settings) on 16 vCPUs (Intel Xeon), summing to 5.2 min.", "r²SCAN+rVV10 relaxation, 8 runs (spin-polarised): from 67 s (4 atoms, 324 k-points, 2 steps) to 4.5 min (16 atoms, 40 k-points, 8 steps) on 16 vCPUs (Intel Xeon), summing to 18 min.", "r²SCAN+rVV10 single point with band energies, 2 runs (8 atoms, 162 k-points, spin-polarised): 51 s (bands at 43 k-points) and 1.8 min (bands at 175 k-points) on 16 vCPUs (Intel Xeon).", "r²SCAN+rVV10 single point with band energies (8 atoms, 60 k-points, bands at 12 k-points, spin-polarised): 92 s on 4 vCPUs (Intel Xeon).", "r²SCAN+rVV10+SOC single point with band energies, 2 runs (8 atoms, 60 k-points): 2.8 min (bands at 12 k-points) and 12 min (with a search for the band edges over many further k-points) on 16 vCPUs (Intel Xeon).", "Together these used 11 vCPU-hours."]}}